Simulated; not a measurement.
{"formula": "GaNpBr4", "space_group": "Imma", "property": "band gap", "method": {"name": "HSE06, without phonons or spin–orbit coupling", "program": "dft", "known_error": "We have no test on such magnets, and in our tests on four magnetic dioxides of actinides HSE06 missed the measured gap by 0.3 eV on average."}, "notes": ["Whether the gap is direct is judged in the zone of the magnetic cell, which is twice as large as the crystal's primitive cell and folds its bands.", "Spin–orbit coupling, which is left out, splits a partly filled f shell, and may change this gap markedly.", "The remaining notes are on the crystal's structure and ground state.", "A partly filled 5f shell has several states in r²SCAN, and a calculation can end in one that is up to 0.1 eV per atom above the lowest, with another gap and another ranking of the magnetic orders.", "The ground state's moments on neptunium are the spins alone, without the orbital moments that spin–orbit coupling brings. The real moments on neptunium, and their order, may be quite different, or they may vanish.", "r²SCAN puts the filled 5f levels of neptunium too high and the empty ones too low, so the real gap may be much wider than r²SCAN's, as it was by 1.5 to 2 eV in our tests of three dioxides.", "r²SCAN+rVV10 can choose the wrong magnetic order, or give one to a crystal that really has none."], "caution": "The crystal's structure or ground state is in some doubt; see the notes after the results.", "structure": {"cell": {"a": 8.647, "b": 8.155, "c": 12.534}, "sites": [["Ga", "4a", 0, 0, 0], ["Np", "4c", 0.25, 0.25, 0.25], ["Br", "8h", 0, 0.0066, 0.2495], ["Br", "8i", 0.2617, 0.25, 0.0233]], "relaxed_in": "r²SCAN+rVV10", "starting_structure": "a calculated one from the Alexandria database"}, "values": {"band_gap_eV": 2.98, "gap_type": "indirect, but nearly direct", "least_direct_gap_eV": 3.0, "band_gap_with_spin_orbit_eV": null}, "ground_state": {"method": "r²SCAN+rVV10", "program": "dft", "energy_above_hull_meV_per_atom": 147, "band_gap_eV": 1.69, "band_gap_with_spin_orbit_eV": 1.62, "magnetic_order": "antiferromagnetic", "kind_of_order_is_decided_in_this_method": false}, "notes_on_the_results": {"notes": ["HSE06 with spin–orbit coupling isn't set up here for magnets. The change that the coupling makes in r²SCAN+rVV10 would leave a gap of 2.91 eV, but what it does to this partly filled shell there needn't hold in HSE06.", "The remaining notes are on the crystal's structure and ground state.", "Its orders lie further apart than couplings of spins could put them, mostly by their fillings of the 5f orbitals, so the order is in doubt."]}, "run_times": {"this_property": ["HSE06 single point with band energies, 2 runs (24 atoms, 15 k-points, bands at 5 k-points, spin-polarised): 24 to 28 min each on 32 vCPUs (Intel Xeon).", "PBEsol+U single point, with its SCF unconverged (24 atoms, 3 k-points, spin-polarised): 1.7 min on 4 vCPUs (Intel Xeon).", "PBEsol+U single point, 2 runs (24 atoms, 3 k-points, spin-polarised): 19 s to 7.5 min each on 4 vCPUs (Intel Xeon).", "PBEsol+U search for the lowest filling of the orbitals (24 atoms, 3 k-points, spin-polarised, light settings): 7.0 min on 4 vCPUs (Intel Xeon).", "Together these used 29 vCPU-hours."]}}